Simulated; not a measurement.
{"formula": "LiErSeS", "space_group": "R3m", "property": "refractive index and optical absorption", "method": {"name": "r²SCAN by independent particles, moved to HSE06's gap, without excitons, local fields, phonons or spin–orbit coupling", "program": "our DFT code", "known_error": "We have no test with 4f electrons held in the core, and in our tests on 54 other crystals with direct gaps over 1.2 eV, it missed the refractive index measured below the gap by 3% on average."}, "notes": ["The 4f electrons of Er are held in the core, so every transition from or to them is missing, and the real crystal can absorb light below these onsets.", "The onsets share the error of HSE06's gap. In our tests on six semiconductors with 4f electrons in the core, HSE06's gap was narrower than the measured one, mostly an edge of absorption, by 0.35 eV on average and by up to 0.6.", "Coordinates of k are in the reciprocal axes of the conventional cell.", "The remaining notes are on the crystal's structure and ground state.", "Er is calculated as trivalent, with its 4f electrons held in the core, so their moment and levels are left out. Its PAW file is pslibrary's, regenerated with an added f projector that was set by agreement with VASP.", "The gap in r²SCAN is usually too narrow, but the 4f levels that are left out, above all Pr's and Tb's, can really lie inside a wide gap, and make the real one narrower still."], "structure": {"cell": {"a": 3.942, "c": 18.945}, "sites": [["Li", "3a", 0, 0, 0], ["Er", "3a", 0, 0, 0.495], ["Se", "3a", 0, 0, 0.2494], ["S", "3a", 0, 0, 0.7505]], "relaxed_in": "r²SCAN", "starting_structure": "a calculated one from the Alexandria database"}, "values": {"refractive_index_at_long_wavelengths": 2.39, "electronic_permittivity": 5.7, "refractive_index_at_589_nm": 2.52, "refractive_index_at_589_nm_by_polarisation": {"across c": 2.57, "along c": 2.43}, "birefringence_at_long_wavelengths": 0.103, "birefringence_at_589_nm": 0.135, "abbe_number": 14, "onset_of_direct_absorption_at_1_per_μm_eV": 3.81, "onset_above_band_gap_eV": 1.16, "onset_of_direct_absorption_at_10_per_μm_eV": 3.85, "direct_absorption_at_589_nm_per_μm": 0, "efficiency_of_an_ideal_solar_cell_0.5_μm_thick_by_direct_absorption_percent": 0.1}, "ground_state": {"method": "r²SCAN", "program": "our DFT code", "energy_above_hull_meV_per_atom": 6, "magnetic_order_without_4f_moments": "none"}, "notes_on_the_results": {"notes": ["Every transition is moved up by 0.52 eV, which makes the least direct gap 3.81 eV, as in HSE06. The band gap in HSE06 is 2.65 eV, and without phonons nothing is absorbed between the two.", "The transition across r²SCAN's least direct gap, at the zone-boundary point k = (0, 0.5, 1), is allowed: its Kane energy 2|p|²/m is 2.28 eV, as a mean over polarisations (3.4 across c and 0.00 along c). Another strong transition lies only 0.04 eV higher, and isn't counted.", "Up to 11 eV, the mean ε₂, smoothed by 0.1 eV, has peaks of 11 at 4.3 eV and 9.8 at 6.8 eV.", "Sunlight (AM1.5G) offers 4.5 mA/cm² above the band gap of 2.65 eV, of which a film 500 nm thick on a mirror, with no reflection at its front, absorbs 0.1 by direct transitions. With only the radiative loss of a perfect absorber with that gap, a film's efficiency would be 0.1%. With so indirect a gap a real film also absorbs with a phonon's help, as silicon does, and could be far more efficient."]}, "run_times": {"this_property": ["Our DFT code, HSE06 single point with band energies (4 atoms, 108 k-points, bands at 1 k-point): 22 s on 16 vCPUs (Intel Xeon).", "Our DFT code, r²SCAN single point with independent-particle optics (4 atoms, 196 k-points, 40 bands, k·p interpolation between the k-points): 30 s on 4 vCPUs (Intel Xeon).", "Our DFT code, r²SCAN single point with independent-particle optics (4 atoms, 196 k-points, 1 k-point for the optics, 14 empty bands): 10 s on 4 vCPUs (Intel Xeon).", "Together these used 8.5 vCPU-minutes."]}}